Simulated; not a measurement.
{"formula": "La3FeO6", "space_group": "Cmc2_1", "property": "magnetic ground state among collinear orders", "method": {"name": "r²SCAN+U (U = 2.5 eV on Fe)", "program": "dft", "known_error": "On oxides and halides with a U in our tests, it told rightly whether a magnet has a net moment or is an antiferromagnet in 158 of 184, missed measured ordered moments by 0.3 μB on average, and gave an order to 10 of 11 that really have none."}, "notes": ["The moments are spins alone, and a site's is that within a sphere whose radius is about 0.4 of its atom's shortest bond.", "A label such as O1 counts that element's sites, in the structure's order.", "In our tests on oxides, the gap in r²SCAN with a U missed measured ones by 0.5 eV on average, and was about as often too wide as too narrow."], "caution": "Some of these results are doubtful; see the notes after them.", "values": {"magnetic_order": "ferromagnetic", "kind_of_order_is_decided_in_this_method": true, "net_moment_μB_per_formula_unit": 5.0, "magnetisation_T": 0.37, "site_moments_μB": {"Fe": 3.74, "O1": 0.14, "O2": 0.19, "O3": 0.17}, "list_of_orders": [{"order": "parallel spins", "energy_meV_per_magnetic_atom": 0}, {"order": "spins opposed in none of the Fe–Fe pairs at 5.36 Å and half at 5.67 Å", "energy_meV_per_magnetic_atom": 0.6}, {"order": "spins opposed in 1/4 of the Fe–Fe pairs at 5.36 Å and 1/4 at 5.67 Å", "energy_meV_per_magnetic_atom": 1.1}, {"order": "spins opposed in none of the Fe–Fe pairs at 5.36 Å and all at 5.67 Å", "energy_meV_per_magnetic_atom": 1.3}, {"order": "spins opposed in all of the Fe–Fe pairs at 5.36 Å and none at 5.67 Å", "energy_meV_per_magnetic_atom": 2.3}]}, "structure": {"cell": {"a": 9.404, "b": 11.831, "c": 5.713}, "sites": [["La", "4a", 0, 0.1053, 0], ["La", "8b", 0.1937, 0.393, 0.0374], ["Fe", "4a", 0, 0.3083, 0.5729], ["O", "4a", 0, 0.2855, 0.2449], ["O", "4a", 0, 0.455, 0.7058], ["O", "8b", 0.1521, 0.2397, 0.7397], ["O", "8b", 0.1594, 0.0116, 0.2713]], "relaxed_in": "r²SCAN+U (U = 2.5 eV on Fe)", "starting_structure": "a calculated one from the Materials Project"}, "ground_state": {"method": "r²SCAN+U", "program": "dft", "energy_above_hull_meV_per_atom": 10}, "notes_on_the_results": {"notes": ["By their coarse meshes of k-points, the list's energies can be several meV off.", "This is the lowest state found from nine collinear starts. The list's distances and energies, per Fe, are from rougher runs with fewer k-points, on the structure relaxed from parallel spins. With the full k-points, and relaxed only where that promised a gain, the best other state lies 0.6 meV per Fe higher. The list leaves out further states, from +2.1 up."]}}